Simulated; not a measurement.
{"formula": "Li6FeBr6Cl2", "space_group": "I4/mmm", "property": "band gap", "method": {"name": "HSE06, without phonons or spin–orbit coupling", "program": "dft", "known_error": "In our tests on 44 magnetic insulators of 3d metals, HSE06 missed the measured gap, mostly an edge of absorption, by 0.7 eV on average, and was usually too wide."}, "notes": ["Whether the gap is direct is judged in the zone of the magnetic cell, which is twice as large as the crystal's primitive cell and folds its bands.", "Excitations within a partly filled d shell can absorb light far below this gap.", "The remaining notes are on the crystal's structure and ground state.", "r²SCAN+U can choose the wrong magnetic order, or give one to a crystal that really has none.", "With a U, an order of the d orbitals can distort a crystal far more than it really does."], "structure": {"cell": {"a": 7.61, "c": 10.809}, "sites": [["Li", "4c", 0, 0.5, 0], ["Li", "8f", 0.25, 0.25, 0.25], ["Fe", "2a", 0, 0, 0], ["Br", "4e", 0, 0, 0.2456], ["Br", "8h", 0.2445, 0.2445, 0], ["Cl", "4d", 0, 0.5, 0.25]], "relaxed_in": "r²SCAN+U (U = 2.5 eV on Fe)", "starting_structure": "a calculated one, made by putting other elements into a structure from the Materials Project or the Crystallography Open Database and relaxing it with the learned potential PET-OMat"}, "values": {"band_gap_eV": 3.86, "gap_type": "direct", "least_direct_gap_eV": 3.86, "sizes_of_the_largest_moments_within_atomic_spheres_μB": {"Fe": 3.64}}, "ground_state": {"method": "r²SCAN+U", "program": "dft", "energy_above_hull_meV_per_atom": 15, "band_gap_eV": 3.23, "magnetic_order": "antiferromagnetic"}, "notes_on_the_results": {"notes": ["The remaining notes are on the crystal's structure and ground state.", "The crystal's structure is within 0.1 Å of space group Fm-3m.", "The crystal's relaxation began in space group Fm-3m with 15 atoms in the primitive cell, and didn't keep that symmetry."]}, "run_times": {"this_property": ["HSE06 single point with band energies (30 atoms, 8 k-points, bands at 3 k-points, spin-polarised): 2.2 min on 16 vCPUs (Intel Xeon)."]}}